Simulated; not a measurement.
{"title": "A matched pair for the selective deposition of HfO₂: HfCp(OMe)₃, with no inhibitor, on Ru(0001) and on HfO₂", "precursor": "HfCp(OMe)₃ [(cyclopentadienyl)trimethoxohafnium]", "series": ["Selective deposition: each precursor, with no inhibitor, on two surfaces. The first is bare Ru(0001), and the second is amorphous HfO₂ with 6.7 OH per nm²"], "method": "Plane-wave PAW DFT, on periodic slabs. Learned potentials quenched any glass and proposed the poses and paths, and r²SCAN+rVV10 refined the lowest, so it gives the structures, bond lengths and charges. The other functionals' energies are single points on those structures, with hybrids only where the slab has a gap. A lower pose or path may exist, and only a few sorts of first reaction were searched.", "known_errors": "Such calculations failed our test of whether they predict a measured selectivity. A kinetic rule, which we fixed beforehand, turned their energies into a call of growth on one surface, on the other, or with no selectivity. It was right for 22 of 50 published cases (44%), where always saying “no selectivity” is right for 25. Of the 25 selective cases it got 6 and had 3 backwards, and it called 9 of the other 25 selective. Where all the functionals agreed it was right for 19 of 38. On 24 further cases it got 11, as does that same guess. This tests the slabs, the energies and that rule together, and says nothing of any one energy's accuracy. The simpler comparisons of rates that are given here weren't tested themselves, and neither they nor the methods' agreement should be read as a forecast of whether or where a film grows. Each surface is one small, ideal patch, which is taken to stay as it is. A rate is that of the most reactive site that was found, however scarce, so a face with few such sites can seem as reactive as one with many. Steps, grain boundaries, dirt, later reactions, the precursor's decomposition in the gas and the growth of nuclei are left out, so a ratio of first steps' rates isn't a film's selectivity. This method's transition states missed our check against measurements: r²SCAN+rVV10 put 18 of 19, mostly of small molecules on silicon and metals, lower against the gas than experiments do, and was off by 0.38 eV on average (76% of their mean size, or 3.7 decades in a rate at 250 °C), and rev-vdW-DF2 by 0.30 eV (59%). A second check judged r²SCAN+rVV10's mean errors by pass marks that we fixed beforehand. Its measurements are mostly of small molecules, and its desorptions mostly of weakly bound ones, near 200 K. The 55 free-energy barriers to desorption from metals were 22% off, mostly too high, which passes, but is no better than guessing one value for all (rev-vdW-DF2 was 30% off, mostly too low, and misses). Without Au and Ag r²SCAN+rVV10's error is 32%, which would miss. The 31 on bare oxides and graphite were 18% off, which passes (rev-vdW-DF2 was 29% off, and misses). The 20 prefactors of desorption were 1.5 decades off, mostly too high, which only just passes, but is no better than guessing one value for all. The 16 free-energy barriers to a first reaction on metals were 26% off, mostly too low, which misses (rev-vdW-DF2 was 26% off, mostly too low, and misses). The 14 free-energy barriers to a layer's decomposition on metals were 51% off, mostly too high, which misses, and is no better than guessing one value for all (rev-vdW-DF2 was 50% off, and misses). The worst was four times too high, in a perfect layer that left its fragments no free site, and 3 more layers gave no value. The 10 chances that a precursor reacts at a collision were 4.2 decades off, too high in 8, which misses, and is no better than guessing one value for all (rev-vdW-DF2 was 4.0 decades off, too high in 8, and misses). About half of those references are our estimates from the dose that saturates a face, whereas the calculation is for its best site. The 12 chances that H₂ or CH₄ reacts at a collision with a metal were 1.6 decades off, too high in 12, which passes (rev-vdW-DF2 was 1.0 decades off, too high in 10, and passes). The 43 full layers' densities were 27% off, which misses. On metals the outcome was right for 42 of 43 molecules that react on heating, and 18 of 27 that leave whole, which misses. Another 5 of its slowest cases hadn't ended. No rate was checked for a precursor of Mo, Ru or Hf, on a native oxide, or for any precursor on a layer.", "definitions": "Energies are electronic ones, in eV, with no zero-point term. A binding energy, a top and a reaction energy count from the surface and the molecule apart, and are negative where they lie lower. A reaction's top is its highest saddle, or what stands in for one, and its products may lie higher still. Its barrier is that top above the whole molecule's bound state, as it's given. No barrier was searched between that state and the gas or a path's start, so the desorption barrier is taken as the binding's size. A reaction's values are those of the site where its path was followed, and its product may lie lower at another. A table of the fastest reaction's rates takes each method's own fastest at each temperature. A star marks what is bound to the surface, and ·H a molecule or ligand that has taken up a hydrogen.", "rates": {"about": "Rates are by transition-state theory, from each named method's energies on r²SCAN+rVV10's structures, with a value for each temperature. The spread is the range of the methods' logarithms. rev-vdW-DF2 and optB88-vdW are close kin, so their agreement shows little. Gases are ideal, with their translation, rigid rotation, symmetry number and spin. Calculated vibrations are r²SCAN+rVV10's harmonic ones, of the whole molecule and of the surface's light atoms that it engages. A small imaginary one counts as real, and any under 50 cm⁻¹ is raised to that. Estimated vibrations come from a rule of ours, which turns a gas's rigid motions into soft vibrations and is fitted to calculated ones, so their prefactors are only typical ones. On 919 calculated states, most of them outside that fit, it misses the free energy's thermal part by 12% on average (about 13-fold in a rate at 280 °C), and by far more with bulky ligands, so it's shifted to match a like calculated state where there is one. Every site is taken to cover 0.2 nm², to match the calculated one, to ignore its neighbours and to trap each molecule that strikes it while it's empty. Desorption follows from that by detailed balance. “At once” marks a constant over kT/h, about 10¹³ s⁻¹, where this theory fails and no spread is given. A reaction's rate is how fast an unreacted site is converted for good, if that were its only reaction. A product can fall back until its by-product leaves, or until a further step uses it up, which is assumed to take a second. Only the time that a site spends unreacted is counted, so a rate can exceed that step's. An H atom that splits off an arriving molecule on a metal is assumed not to return. The rate includes the wait for a molecule, so it can't exceed the collisions, and methods that all reach that limit may still differ on the barrier. Tunnelling, other conformers and a weakly bound molecule's free gliding are left out, so the spread isn't the whole error. These are single steps on an ideal face, and not rates of growth.", "celsius": [150, 250, 350], "pressures_Pa": {"precursor": 10}}, "surfaces": {"Ru(0001)": {"is": "bare Ru(0001)", "work_function_eV": {"r²SCAN+rVV10": 5.15}}, "HfO₂": {"is": "amorphous HfO₂ with 6.7 OH per nm²", "note": "This is one patch of 1.2 nm² of one glass, whose sites differ from each other and from other patches'.", "slab's_band_edges_from_the_vacuum_eV": {"r²SCAN+rVV10": {"highest_filled": -5.69, "lowest_empty": -1.4}, "HSE06-D3(BJ)": {"highest_filled": -6.39, "lowest_empty": -1.07}}}}, "precursor_on_the_clean_surfaces": {"Ru(0001)": {"cell": "1.01 nm², 64 atoms before the gas, 3×3 k-points and 540 eV", "whole_molecule": {"held_by": "4 bonds between its Hf and the face's Ru and 3 bonds between its O and the face's Ru", "shortest_distances_Å": {"its Hf to the face's Ru": 2.62, "its O to the face's Ru": 2.1}, "its_most_stretched_bond": "Hf–O, by 12%", "bader_charge_of_the_bound_molecule_e": -0.2, "binding_energy_eV": {"r²SCAN+rVV10": -3.01, "rev-vdW-DF2": -2.38, "optB88-vdW": -2.47, "spread": "0.63 eV (21%)"}, "vibrations": "calculated", "desorption": {"log10_prefactor_per_second_at_250_C": 22.9, "log10_rate_constant_per_second": {"r²SCAN+rVV10": [-12.2, -5.5, -1.0], "rev-vdW-DF2": [-4.7, 0.6, 4.2], "optB88-vdW": [-5.7, -0.2, 3.5], "spread": [7.5, 6.1, 5.2]}}}, "fastest_reaction_by_r²SCAN+rVV10_at_250_C": {"equation": "HfCp(OMe)₃ → C₈H₁₃HfO₃* + H*, by C–H scission", "doubts": ["Some of these results are doubtful; see the notes after them."], "sort": "scission of one of its C–H bonds", "lengths_at_its_top_Å": {"C–H, parting": 1.5}, "bader_charge_of_the_gas's_atoms_at_its_end_e": -0.89, "barrier_eV": {"r²SCAN+rVV10": 0.53, "rev-vdW-DF2": 0.54, "optB88-vdW": 0.65, "spread": "0.12 eV (23%)"}, "top_eV": {"r²SCAN+rVV10": -2.48, "rev-vdW-DF2": -1.84, "optB88-vdW": -1.82, "spread": "0.66 eV (27%)"}, "reaction_energy_eV": {"r²SCAN+rVV10": -3.15, "rev-vdW-DF2": -2.43, "optB88-vdW": -2.36, "spread": "0.79 eV (25%)"}, "vibrations": "calculated", "log10_prefactor_per_second_at_250_C": 13.0, "notes_on_the_results": {"doubts": ["By r²SCAN+rVV10 at 250 °C its H could return within a second, so its rate holds only if that H is carried off.", "On its path the molecule comes near its periodic image, so the values include that contact."]}}, "log10_rate_of_the_fastest_reaction_per_site_per_second": {"r²SCAN+rVV10": [4.1, 4.1, 4.1], "rev-vdW-DF2": [4.1, 4.1, 4.1], "optB88-vdW": [4.1, 4.1, 4.1], "spread": [0.0, 0.0, 0.0]}, "other_reactions": [{"equation": "HfCp(OMe)₃ → Hf(C₅H₅)(OMe)₂* + OMe*", "doubts": ["Some of these results are doubtful; see the notes after them."], "r²SCAN+rVV10": {"top_eV": -2.44, "reaction_energy_eV": -2.85}, "notes_on_the_results": {"doubts": ["At 250 °C its product mostly falls back.", "Its reaction energy is that of a lower form of the product, to which no way was calculated."]}}]}, "HfO₂": {"cell": "1.19 nm², 105 atoms before the gas, 1×1 k-points and 540 eV", "whole_molecule": {"held_by": "2 bonds between its O and the face's Hf, 2 bonds between its Hf and the face's O and 2 hydrogen bonds between its O and the face's H", "shortest_distances_Å": {"its O to the face's Hf": 2.15, "its Hf to the face's O": 2.15, "its O to the face's H": 1.72}, "its_most_stretched_bond": "Hf–O, by 13%", "bader_charge_of_the_bound_molecule_e": 0.02, "binding_energy_eV": {"r²SCAN+rVV10": -2.9, "rev-vdW-DF2": -2.28, "optB88-vdW": -2.66, "HSE06-D3(BJ)": -2.79, "ωB97M-V": -3.03, "spread": "0.75 eV (26%)"}, "vibrations": "calculated", "desorption": {"log10_prefactor_per_second_at_250_C": 24.8, "log10_rate_constant_per_second": {"r²SCAN+rVV10": [-8.3, -2.0, 2.3], "rev-vdW-DF2": [-0.9, 4.0, 7.3], "optB88-vdW": [-5.4, 0.3, 4.3], "HSE06-D3(BJ)": [-6.9, -0.8, 3.3], "ωB97M-V": [-9.8, -3.2, 1.3], "spread": [8.9, 7.2, 6.0]}}}, "fastest_reaction_by_r²SCAN+rVV10_at_250_C": {"equation": "O–H* + HfCp(OMe)₃ → O–Hf(C₅H₅)(OMe)₂* + MeOH", "sort": "exchange of its OMe with the face's O–H", "lengths_at_its_top_Å": {"O–H, parting": 1.33, "H–O, forming": 1.14, "Hf–O, forming": 2.13}, "barrier_eV": {"r²SCAN+rVV10": 0.91, "rev-vdW-DF2": 0.78, "optB88-vdW": 0.8, "HSE06-D3(BJ)": 0.85, "ωB97M-V": 0.97, "spread": "0.19 eV (21%)"}, "top_eV": {"r²SCAN+rVV10": -2.0, "rev-vdW-DF2": -1.5, "optB88-vdW": -1.86, "HSE06-D3(BJ)": -1.93, "ωB97M-V": -2.05, "spread": "0.55 eV (27%)"}, "reaction_energy_with_the_by_product_in_the_gas_eV": {"r²SCAN+rVV10": -1.42, "rev-vdW-DF2": -1.11, "optB88-vdW": -1.35, "HSE06-D3(BJ)": -1.52, "ωB97M-V": -1.5, "spread": "0.41 eV (29%)"}, "the_same_with_the_product_settled_to_a_lower_form_which_the_rates_do_not_use_eV": {"r²SCAN+rVV10": -1.6, "rev-vdW-DF2": -1.27, "optB88-vdW": -1.51, "HSE06-D3(BJ)": -1.71, "ωB97M-V": -1.67, "spread": "0.44 eV (27%)"}, "vibrations": "calculated", "log10_prefactor_per_second_at_250_C": 13.7, "notes_on_the_results": {"doubts": ["A neighbouring proton served, and at the path's end its group hasn't got the reacting group's own in return."]}}, "log10_rate_of_the_fastest_reaction_per_site_per_second": {"r²SCAN+rVV10": [1.8, 4.0, 4.1], "rev-vdW-DF2": [4.1, 4.1, 4.0], "optB88-vdW": [3.6, 4.1, 4.1], "HSE06-D3(BJ)": [3.8, 4.1, 4.1], "ωB97M-V": [1.3, 3.9, 4.1], "spread": [2.8, 0.2, 0.1]}, "other_reactions": [{"equation": "O–H* + HfCp(OMe)₃ → O–Hf(OMe)₃* + CpH", "r²SCAN+rVV10": {"top_eV": -1.66, "reaction_energy_with_the_by_product_in_the_gas_eV": -1.61, "the_same_with_the_product_settled_to_a_lower_form_which_the_rates_do_not_use_eV": -1.75}}, {"equation": "HfCp(OMe)₃ → Hf(C₅H₅)(OMe)₂* + OMe*", "r²SCAN+rVV10": {"top_eV": -1.56, "reaction_energy_eV": -2.4}, "notes_on_the_results": {"doubts": ["At 250 °C its product mostly falls back.", "A path with a saddle 0.42 eV lower was passed over, for its poorer product or its other stages."]}}]}}, "comparison": {"about": "These are calculated steps on ideal slabs, and no forecast of whether or where a film grows, even where the methods agree. A rule that we built on such steps called 22 of 50 published cases of selective deposition rightly (44%), where always saying “no selectivity” gets 25. What follows comes from the same states as the rates above. The precursor's uptake is how often an empty site gains it for at least a second. Where the bound molecule stays that long, every collision is assumed to count, less any that a calculated saddle before that state turns back. Otherwise it's the collisions times the chance of its likeliest reaction that leaves its central atom there. It has a range where a product can fall back or carry that atom off, or where the whole molecule, if it ignored its neighbours, would fill most sites but leaves within a second, as the further step that uses that state up takes a second or no time. Where r²SCAN+rVV10 has a by-product leave within that second, its calculated exit is the further step, and gives no range.", "log10_of_the_precursor's_uptake_on_Ru(0001)_over_that_on_HfO₂": {"r²SCAN+rVV10": [0.0, 0.0, 0.0], "rev-vdW-DF2": [0.0, 0.0, 0.1], "optB88-vdW": [0.0, 0.0, 0.0], "spread": [0.0, 0.0, 0.1]}, "at_250_C": "By r²SCAN+rVV10, on Ru(0001) the precursor binds by 3.0 eV and stays, and is assumed to be taken up at every collision, which is an upper limit, as any barrier on its way in is left out. On HfO₂ the precursor binds by 2.9 eV and stays, and is assumed to be taken up at every collision, which is an upper limit, as any barrier on its way in is left out. Its calculated uptake is within tenfold on the two by all 3 methods. It's over 1 s⁻¹ on both by all 3 methods."}, "run_times": {"about": "Measured hours of all the calculations that this pair draws on, most of which other records share. A card is a GPU.", "programs": ["dft", "dft", "PET-MAD-S 1.6.0", "simple-dftd3 1.7"], "r²SCAN+rVV10": {"core_hours": 693.25}, "rev-vdW-DF2": {"core_hours": 23.82}, "optB88-vdW": {"core_hours": 32.19}, "HSE06-D3(BJ)": {"core_hours": 65.24, "card_hours": 0.01}, "ωB97M-V": {"core_hours": 237.41, "card_hours": 0.02}, "searches, and other runs": {"core_hours": 267.54, "card_hours": 0.13}}}